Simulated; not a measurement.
{"formula": "SrMgGaGe2", "space_group": "I-4m2", "property": "plasma frequency and Fermi velocity", "method": {"name": "r²SCAN", "program": "The DFT code and BoltzTraP2 26.3.1", "known_error": "In our tests on 28 metals, its plasma frequencies missed the measured ones by 13% in the median and were mostly too high, most of all in the magnets Fe and FeSn, at 1.7 and 2.6 times the measured."}, "notes": ["BoltzTraP2 interpolated the bands from 444 irreducible k-points. The sums over the Fermi surface are at 300 K, without spin–orbit coupling. The plasma frequency is Drude's, unscreened. All electrons are taken to have one mean free path λ, which isn't calculated. Correlations that make electrons heavier are left out."], "values": {"plasma_frequency_eV": 4.54, "rms_fermi_velocity_1e5_m_per_s": 7.48, "resistivity_times_mean_free_path_1e-16_ohm_m2": 19.2, "lowest_plasma_frequency_eV": 3.16, "highest_plasma_frequency_eV": 6.47, "resistivity_times_mean_free_path_along_best_axis_1e-16_ohm_m2": 9.89, "resistivity_times_mean_free_path_along_worst_axis_1e-16_ohm_m2": 36.1}, "structure": {"cell": {"a": 4.326, "c": 11.962}, "sites": [["Sr", "2a", 0, 0, 0], ["Mg", "2c", 0, 0.5, 0.25], ["Ga", "2d", 0, 0.5, 0.75], ["Ge", "4e", 0, 0, 0.3859]], "relaxed_in": "r²SCAN", "starting_structure": "a calculated one from the Alexandria database"}, "ground_state": {"method": "r²SCAN", "program": "dft", "energy_above_hull_meV_per_atom": 52, "magnetic_order": "none"}, "notes_on_the_results": {"notes": ["The plasma frequency is 3.16 eV in the ab plane and 6.47 along c, with a root mean square of 4.54. On their own k-mesh, these sums have 0.32 states per eV and atom at the Fermi level.", "The resistivity times λ is 36.1 × 10⁻¹⁶ Ω m² in the ab plane and 9.89 along c, with a harmonic mean of 19.2."]}, "run_times": {"this_property": ["r²SCAN single point with band energies, 4 runs (5 atoms, 400 k-points): from 17 s (bands at 87 k-points) to 26 s (bands at 320 k-points) on 4 vCPUs (AMD EPYC), summing to 90 s.", "r²SCAN single point with band energies (5 atoms, 400 k-points, bands at 444 k-points): 15 s on 16 vCPUs (AMD EPYC).", "BoltzTraP2, band interpolation and Boltzmann transport, 3 runs (5 atoms, 5 bands): from 6 s (87 irreducible k-points) to 9 s (444 irreducible k-points) on 4 vCPUs (AMD EPYC), summing to 21 s.", "Together these used 11 vCPU-minutes."]}}